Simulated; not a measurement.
{"title": "Sb in place of Si, by its depth in Cl-covered Si(110)", "sort": "surface segregation", "process": "epitaxy on Si from the vapour, or its doping, pretreatment or contamination", "equation": "Sb (deep) + Si (shallow) → Sb (shallow) + Si (deep)", "surface": "Cl-covered Si(110): unreconstructed. Each dangling bond bears Cl. That layer is crowded, so taking an atom from it also relieves strain.", "series": [{"series": "surface segregation, as the dopant changes (crystal: Si; face: (110); cover: Cl)", "what_changes": "the dopant", "here": "Sb"}, {"series": "surface segregation, as the face changes (dopant: Sb; crystal: Si; cover: Cl)", "what_changes": "the face", "here": "(110)"}, {"series": "surface segregation, as the cover changes (dopant: Sb; crystal: Si; face: (110))", "what_changes": "the cover", "here": "Cl"}, {"series": "surface segregation, as the crystal changes (dopant: Sb; face: (110); cover: Cl)", "what_changes": "the crystal", "here": "Si"}], "method": {"slab": "The slab has 9 atomic layers, and was built at the bulk's r²SCAN+rVV10 lattice constants. Its lowest layer is held, as is the underside's ending of H. The top's reconstruction and cover were chosen, and weren't tested against others. The dopant was relaxed from the lattice's sites. No other form, such as an interstitial, was searched for. For this record DFT relaxed all but the 24 held atoms of the slab's 132 (Si₁₀₇SbH₁₂Cl₁₂), in a periodic cell of 11.53 by 10.87 Å at 90° (1.25 nm²) that is 30 Å high.", "dft": "Plane-wave PAW DFT in our DFT code, with a cutoff of 510 eV (around which the plane waves fade out), a 2×2 mesh of k-points shifted from Γ by 0.5 and 0.5 of a step, Gaussian smearing of 0.02 eV and a dipole correction. Each gas is one molecule in a box, at the same cutoff. Structures were converged on r²SCAN+rVV10's own forces, to 0.03 eV/Å unless a doubt says otherwise, by our optimiser, in which a learned potential only chooses the next point. Each energy is then a single point with a search for lower electronic states, magnetic ones included. The values in HSE06-D3(BJ), rev-vdW-DF2, RPBE and ωB97M-V are such single points on r²SCAN+rVV10's structures, and not those methods' own minima or saddles. RPBE has no dispersion term, so can put a state that dispersion binds, as it does a large adsorbed molecule, far too high.", "search": "Each slab was relaxed by DFT from the built lattice, with no search for rebuilt forms, so a lower form may exist.", "warnings": "The optimiser's points go through the program's interface for dynamics, which can warn of a trajectory's energy whenever the search jumps to an unrelated structure. A real change of electronic state at a given structure shows against its single point, and is then listed as a doubt."}, "known_errors": ["This sort of step missed our check against measurements. Against 6 measured segregation enthalpies on Si(001) and Ge(001), r²SCAN+rVV10 was off by 0.29 eV on average (53% of their mean size), and too low in 4. On the same structures the error was 0.30 eV (53%) in HSE06-D3(BJ), 0.26 eV (47%) in rev-vdW-DF2, 0.28 eV (51%) in RPBE. Of 9 differences over 0.3 eV between those cases, r²SCAN+rVV10 had the right sign in 8, and was off by 0.39 eV (72%) on average. The references are all one laboratory's, from growth that may not have reached equilibrium, and no compound was checked.", "On our structures, mostly of non-metals, VASP's single points repeated 133 of r²SCAN+rVV10's barriers to 0.008 eV on average (1% of their mean size), and 159 reaction energies to 0.012 eV (1%). A finer k-mesh moved such values by under 0.01 eV on average (under 1%), and by 0.17 eV at most.", "Segregation energies can depend more on the k-mesh than that average, where the dopant gives a carrier. A dopant can also give its carrier to the surface's own states, and its energy then needn't have levelled off by the deep reference's layer.", "Energies are electronic ones, extrapolated to no smearing, with no zero-point, thermal or entropy terms and no spin–orbit coupling. They hold for this slab and coverage, and the slab's size wasn't varied for this case."], "values": [{"quantity": "segregation energy to the top atomic layer", "definition": "The neutral slab's energy with the Sb atom there, less that with it in the sixth atomic layer, so it's negative where the shallower site is favoured. There is one Sb atom to 125 Å² of the face, so neither state is the dilute bulk's. In a covered site the Sb atom starts bonded to that site's Cl.", "eV": {"r²SCAN+rVV10": -0.02, "HSE06-D3(BJ)": 0.17, "rev-vdW-DF2": -0.11, "RPBE": -0.16}, "agreement": "The slab's 3 methods with dispersion disagree on the sign, and span 0.28 eV."}, {"quantity": "segregation energy to the second atomic layer", "definition": "As for the value before, at this site.", "eV": {"r²SCAN+rVV10": 0.08, "HSE06-D3(BJ)": 0.2, "rev-vdW-DF2": 0.04, "RPBE": 0.12}, "agreement": "The slab's 3 methods with dispersion agree on the sign, and span 0.16 eV. RPBE, without dispersion, has the same sign as r²SCAN+rVV10."}, {"quantity": "segregation energy to the third atomic layer", "definition": "As for the value before, at this site.", "eV": {"r²SCAN+rVV10": 0.01, "HSE06-D3(BJ)": 0.09, "rev-vdW-DF2": -0.02, "RPBE": 0.04}, "agreement": "The slab's 3 methods with dispersion lie on both sides of zero, and span 0.11 eV."}, {"quantity": "segregation energy to the fourth atomic layer", "definition": "As for the value before, at this site.", "eV": {"r²SCAN+rVV10": -0.04, "HSE06-D3(BJ)": 0.02, "rev-vdW-DF2": -0.05, "RPBE": 0.0}, "agreement": "The slab's 3 methods with dispersion lie on both sides of zero, and span 0.07 eV."}, {"quantity": "segregation energy to the top atomic layer, with that site's Cl gone to the gas as ½ Cl₂", "definition": "The energy of the slab with a bare Sb atom in its top layer and of half a Cl₂ molecule, less that of the wholly covered slab with the Sb atom in the sixth atomic layer.", "eV": {"r²SCAN+rVV10": 0.23, "HSE06-D3(BJ)": 0.26, "rev-vdW-DF2": 0.05, "RPBE": -0.39}, "agreement": "The slab's 3 methods with dispersion agree on the sign, and span 0.21 eV, or 91% of r²SCAN+rVV10's value. RPBE, without dispersion, has the opposite sign to r²SCAN+rVV10."}], "notes": ["HSE06-D3(BJ)'s values are less sure, since the program warned of the state “Sb in the second atomic layer”, the state “Sb in the third atomic layer”, the state “Sb in the fourth atomic layer” and the state “Sb in the sixth atomic layer” (gap may close)."], "states": {"about": "All of these are r²SCAN+rVV10's, unless a key names another method. An atom's number is its place in the cell, and a bonded neighbour is any atom within about 1.3 times the sum of the covalent radii, which at a saddle can be a mere contact. Bader's charges are left out where their basins were doubtful, and on a slab with covalent bonds between like atoms, where their signs can mislead. Löwdin's are on another scale, and are too positive by the electrons that their orbitals miss, as their mean shows. Atoms' moments are Hirshfeld's. A slab's gap and edges are those of the whole thin slab at its k-points, surface states and underside included, so they aren't the material's own. Those points omit Γ, so they can overstate even the slab's gap, and serve only to compare states. Where a molecule has no bound empty level, its LUMO is a state of its box. The dipole is the whole cell's, and is positive where its positive end is on top.", "each": [{"state": "Sb in the top atomic layer", "formula": "Si₁₀₇SbH₁₂Cl₁₂", "forms_relaxed_by_dft": 1, "bonded_neighbours_Å": {"Sb5": "Cl131 2.47, Si3 2.57, Si2 2.57, Si17 2.68"}, "loewdin_charges_e": {"Sb5": 0.51, "mean of all atoms": 0.04}, "moments_muB": {"cell": 1.0, "Sb5": 0.27, "Cl131": 0.23, "Si17": 0.17}, "gap_eV": {"r²SCAN+rVV10": 0.64, "HSE06-D3(BJ)": 1.0}, "band_edges_from_the_vacuum_eV": {"r²SCAN+rVV10": {"highest_filled": -5.94, "lowest_empty": -5.3}, "HSE06-D3(BJ)": {"highest_filled": -6.18, "lowest_empty": -5.19}}, "dipole_e_Å": -1.01, "positions_Å": "Si2 3.82 1.36 22.52; Si3 7.71 1.36 22.52; Sb5 5.77 2.97 22.98; Si17 5.77 4.09 20.55; Cl131 5.77 2.87 25.45"}, {"state": "Sb in the second atomic layer", "formula": "Si₁₀₇SbH₁₂Cl₁₂", "forms_relaxed_by_dft": 1, "bonded_neighbours_Å": {"Sb17": "Si21 2.55, Si20 2.55, Si29 2.60, Si5 2.60"}, "loewdin_charges_e": {"Sb17": 0.28, "mean of all atoms": 0.04}, "moments_muB": {"cell": 0.88}, "gap_eV": {"r²SCAN+rVV10": 0.04, "HSE06-D3(BJ)": 0.1}, "band_edges_from_the_vacuum_eV": {"HSE06-D3(BJ)": {"highest_filled": -4.46, "lowest_empty": -4.35}}, "dipole_e_Å": -0.55, "positions_Å": "Si5 5.77 2.49 22.82; Sb17 5.77 4.07 20.76; Si20 3.70 5.55 20.58; Si21 7.85 5.55 20.58; Si29 5.77 2.61 18.61"}, {"state": "Sb in the third atomic layer", "formula": "Si₁₀₇SbH₁₂Cl₁₂", "forms_relaxed_by_dft": 1, "bonded_neighbours_Å": {"Sb29": "Si27 2.56, Si26 2.56, Si41 2.59, Si17 2.59"}, "loewdin_charges_e": {"Sb29": 0.3, "mean of all atoms": 0.04}, "moments_muB": {"cell": 0.98}, "gap_eV": {"r²SCAN+rVV10": 0.07, "HSE06-D3(BJ)": 0.13}, "band_edges_from_the_vacuum_eV": {"HSE06-D3(BJ)": {"highest_filled": -4.69, "lowest_empty": -4.56}}, "dipole_e_Å": -0.69, "positions_Å": "Si17 5.76 4.23 20.92; Si26 3.67 1.24 18.72; Si27 7.84 1.25 18.72; Sb29 5.76 2.73 18.80; Si41 5.76 4.21 16.67"}, {"state": "Sb in the fourth atomic layer", "formula": "Si₁₀₇SbH₁₂Cl₁₂", "forms_relaxed_by_dft": 1, "bonded_neighbours_Å": {"Sb41": "Si44 2.57, Si45 2.57, Si53 2.58, Si29 2.58"}, "loewdin_charges_e": {"Sb41": 0.3, "mean of all atoms": 0.04}, "moments_muB": {"cell": 0.98}, "gap_eV": {"r²SCAN+rVV10": 0.07, "HSE06-D3(BJ)": 0.13}, "band_edges_from_the_vacuum_eV": {"HSE06-D3(BJ)": {"highest_filled": -4.8, "lowest_empty": -4.67}}, "dipole_e_Å": -0.78, "positions_Å": "Si29 5.76 2.58 18.98; Sb41 5.76 4.06 16.86; Si44 3.68 5.56 16.81; Si45 7.85 5.56 16.81; Si53 5.76 2.59 14.74"}, {"state": "Sb in the sixth atomic layer", "formula": "Si₁₀₇SbH₁₂Cl₁₂", "forms_relaxed_by_dft": 1, "bonded_neighbours_Å": {"Sb65": "Si77 2.57, Si69 2.57, Si68 2.57, Si53 2.57"}, "loewdin_charges_e": {"Sb65": 0.31, "mean of all atoms": 0.04}, "moments_muB": {"cell": 0.98}, "gap_eV": {"r²SCAN+rVV10": 0.07, "HSE06-D3(BJ)": 0.13}, "band_edges_from_the_vacuum_eV": {"HSE06-D3(BJ)": {"highest_filled": -4.91, "lowest_empty": -4.78}}, "dipole_e_Å": -0.92, "positions_Å": "Si53 5.75 2.59 15.10; Sb65 5.76 4.08 13.00; Si68 3.67 5.57 12.99; Si69 7.84 5.57 12.99; Si77 5.76 2.60 10.90"}, {"state": "Sb in the top atomic layer, without that site's Cl", "formula": "Si₁₀₇SbH₁₂Cl₁₁", "forms_relaxed_by_dft": 1, "bonded_neighbours_Å": {"Sb5": "Si2 2.55, Si3 2.55, Si17 2.57"}, "loewdin_charges_e": {"Sb5": 0.2, "mean of all atoms": 0.04}, "gap_eV": {"r²SCAN+rVV10": 1.48, "HSE06-D3(BJ)": 1.89}, "band_edges_from_the_vacuum_eV": {"r²SCAN+rVV10": {"highest_filled": -6.14, "lowest_empty": -4.66}, "HSE06-D3(BJ)": {"highest_filled": -6.45, "lowest_empty": -4.56}}, "dipole_e_Å": -0.8, "positions_Å": "Si2 3.87 1.42 22.52; Si3 7.66 1.42 22.52; Sb5 5.77 3.08 22.92; Si17 5.77 4.09 20.56"}, {"state": "Cl₂ in the gas", "formula": "Cl₂", "bonded_neighbours_Å": {"Cl1": "Cl2 1.99"}, "loewdin_charges_e": {"Cl1": 0.05, "mean of all atoms": 0.05}, "homo_lumo_gap_eV": {"r²SCAN+rVV10": 3.47, "HSE06-D3(BJ)": 4.75}}]}, "run_times": ["r²SCAN+rVV10 relaxation in our DFT code, with the learned potential PET-MAD choosing the steps, 6 runs (131 to 132 atoms): 341 to 1,157 s each on 16 vCPUs (AMD EPYC, Intel Xeon).", "r²SCAN+rVV10 single point in our DFT code, with a search for lower electronic states, 6 runs (131 to 132 atoms): 150 to 506 s each on 16 vCPUs (AMD EPYC, Intel Xeon, Intel Xeon 6975P-C).", "r²SCAN+rVV10 relaxation of a molecule in our DFT code, with the learned potential PET-MAD choosing the steps (2 atoms): 25 s on 8 vCPUs (AMD EPYC).", "r²SCAN+rVV10 single point of a molecule in our DFT code, with a search for lower electronic states (2 atoms): 19 s on 8 vCPUs (AMD EPYC).", "rev-vdW-DF2 single point in our DFT code, with a search for lower electronic states, 6 runs (131 to 132 atoms): 76 to 289 s each on 16 vCPUs (AMD EPYC, Intel Xeon).", "RPBE single point in our DFT code, with a search for lower electronic states, 6 runs (131 to 132 atoms): 87 to 246 s each on 16 vCPUs (AMD EPYC).", "HSE06-D3(BJ) single point in our DFT code, with a search for lower electronic states, 6 runs (131 to 132 atoms): 519 to 1,480 s each on 16 vCPUs (AMD EPYC, Intel Xeon).", "ωB97M-V single point in our DFT code, with a search for lower electronic states (131 atoms): 2,487 s on 16 vCPUs (AMD EPYC).", "rev-vdW-DF2 single point of a molecule in our DFT code, with a search for lower electronic states (2 atoms): 15 s on 8 vCPUs (Intel Xeon).", "RPBE single point of a molecule in our DFT code, with a search for lower electronic states (2 atoms): 8 s on 8 vCPUs (Intel Xeon).", "HSE06-D3(BJ) single point of a molecule in our DFT code, with a search for lower electronic states (2 atoms): 13 s on 8 vCPUs (Intel Xeon).", "ωB97M-V single point of a molecule in our DFT code, with a search for lower electronic states (2 atoms): 32 s on 8 vCPUs (Intel Xeon)."]}